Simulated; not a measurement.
{"property": "energy of a planar fault", "host": "GaSb", "host_structure": "zinc-blende", "fault": "coherent twin boundary on (1 1 1)", "condition": "10×10²⁰ free holes per cm³", "series": ["The coherent twin boundary on (1 1 1) in zinc-blende GaSb, by free carriers"], "definition": "The energy is the excess over the perfect crystal, for each unit of the fault's area. The twin is a rotated one, which keeps the crystal's polarity. The carriers have a uniform background of opposite charge in place of dopants, in the neutral crystal's lattice. The smearing weakens their binding, and a deep level can draw only on the carriers of this short cell.", "method": "r²SCAN, with plane waves and PAW, in a periodic cell of 40 atoms with no vacuum, and two boundaries in its 71 Å. The stacking defines the structure, so none was searched for. The atoms and the cell relaxed along the normal, keeping the threefold symmetry. The plane waves faded out smoothly about a cutoff of 360 eV, with Gaussian smearing of 0.1 eV, and energies are taken to zero width. It was relaxed on 12×12×1 k-points, and its energy is on 23×23×2. The DFT code's search for lower electronic states ran on each final structure, and included magnetic ones. HSE06, PBEsol and LDA repeated it as single points on r²SCAN's structures, at 300, 300 and 300 eV. The structures were scaled by 0.997 for PBEsol and 0.986 for LDA, which brings the pure host to that functional's own volume. HSE06 took the coarser mesh, and its energies add r²SCAN's change from that to the finer one. There is no spin–orbit coupling, and no vibration or temperature. Neighbours are listed out to 3.24 Å, or to 1.22 times the nearest one's distance if that is more.", "known_errors": "Against measured intrinsic, I2 and single Shockley faults in 20 semiconductors, the median error was 10% (6 mJ/m²) in r²SCAN, 11% in HSE06, 18% in PBEsol and 29% in LDA. r²SCAN missed by a factor of 1.7 to 4.6 in ZnO, where it was low, and in GaN, InN, BeO, ZnS and ZnSe, where it was high. Other stackings' energies weren't checked. Cells half as long again moved 14 faults' energies by 1.2 mJ/m² (0.5%) on average, and at most by 9 (2.5%). The effect of strain or of carriers hasn't been checked against measurements.", "fault_energy_mJ_per_m2": {"r2SCAN": 22.4, "HSE06": 19.1, "PBEsol": 20.6, "LDA": 21.4}, "agreement": "The methods agree on the sign. They span 3.3, or 16% of their mean size.", "at_the_fault_r2SCAN": {"energy_for_each_cell_of_the_plane_meV": 22.7, "area_of_that_cell_ang2": 16.28, "on_the_coarser_mesh_mJ_per_m2": 24.4, "expansion_along_the_normal_ang": 0.026, "layers_by_cubic_or_hexagonal_stacking": "ccccchccccccccchcccc", "nearest_inequivalent_atoms": [{"element": "Ga", "height_ang": -4.88, "stacking": "cubic", "neighbours_ang": "4 Sb at 2.655", "bader_charge_e": 0.39}, {"element": "Sb", "height_ang": -2.23, "stacking": "cubic", "neighbours_ang": "1 Ga at 2.653, 3 Ga at 2.658", "bader_charge_e": -0.33}, {"element": "Ga", "height_ang": -1.34, "stacking": "hexagonal", "neighbours_ang": "3 Sb at 2.658, 1 Sb at 2.670", "bader_charge_e": 0.39}, {"element": "Sb", "height_ang": 1.34, "stacking": "hexagonal", "neighbours_ang": "3 Ga at 2.658, 1 Ga at 2.670", "bader_charge_e": -0.33}, {"element": "Ga", "height_ang": 2.23, "stacking": "cubic", "neighbours_ang": "1 Sb at 2.651, 3 Sb at 2.658", "bader_charge_e": 0.39}, {"element": "Sb", "height_ang": 4.88, "stacking": "cubic", "neighbours_ang": "1 Ga at 2.651, 3 Ga at 2.656", "bader_charge_e": -0.33}]}, "perfect_crystal_r2SCAN": {"space_group": "F-43m (216)", "unstrained_cell_to_which_the_indices_refer": {"a_ang": 6.132, "b_ang": 6.132, "c_ang": 6.132, "alpha": 90.0, "beta": 90.0, "gamma": 90.0}, "bulk_modulus_at_fixed_shape_and_sites_GPa": 54, "unstrained_gap_eV": 0.42, "atoms": [{"element": "Sb", "neighbours_ang": "4 Ga at 2.655", "bader_charge_e": -0.33}, {"element": "Ga", "neighbours_ang": "4 Sb at 2.655", "bader_charge_e": 0.39}]}, "structure_r2SCAN": {"space_group": "P6_3mc (186)", "cell_ang": [[4.336, 0.0, 0.0], [2.168, 3.755, 0.0], [0.0, 0.0, 70.864]], "atoms_ang": ["Ga 0.000 0.000 -0.025", "Sb 0.000 0.000 2.630", "Ga 4.336 2.504 3.516", "Sb 4.336 2.504 6.171", "Ga 2.168 1.252 7.057", "Sb 2.168 1.252 9.712", "Ga 0.000 0.000 10.598", "Sb 0.000 0.000 13.253", "Ga 4.336 2.504 14.139", "Sb 4.336 2.504 16.792", "Ga 2.168 1.252 17.685", "Sb 2.168 1.252 20.355", "Ga 4.336 2.504 21.247", "Sb 4.336 2.504 23.898", "Ga 0.000 0.000 24.784", "Sb 0.000 0.000 27.439", "Ga 2.168 1.252 28.325", "Sb 2.168 1.252 30.980", "Ga 4.336 2.504 31.866", "Sb 4.336 2.504 34.522", "Ga 0.000 0.000 35.407", "Sb 0.000 0.000 38.063", "Ga 2.168 1.252 38.948", "Sb 2.168 1.252 41.603", "Ga 4.336 2.504 42.489", "Sb 4.336 2.504 45.144", "Ga 0.000 0.000 46.031", "Sb 0.000 0.000 48.685", "Ga 2.168 1.252 49.571", "Sb 2.168 1.252 52.224", "Ga 4.336 2.504 53.117", "Sb 4.336 2.504 55.787", "Ga 2.168 1.252 56.679", "Sb 2.168 1.252 59.330", "Ga 0.000 0.000 60.216", "Sb 0.000 0.000 62.871", "Ga 4.336 2.504 63.757", "Sb 4.336 2.504 66.412", "Ga 2.168 1.252 67.299", "Sb 2.168 1.252 69.954"]}, "notes_on_the_results": {"doubts": ["In HSE06 the DFT code warned of excitonic_instability. That is a numerical caution on a cell with little or no gap, and not a finding."]}, "run_times": ["r²SCAN relaxation of the perfect crystal, in the DFT code (2 atoms): 9 s on 8 vCPUs (AMD EPYC).", "r²SCAN relaxation of a fault, with single points of it and of the perfect crystal, in the DFT code (40 atoms): 983 s on 16 vCPUs (AMD EPYC).", "HSE06 single points on r²SCAN's structures, in the DFT code (40 atoms): 782 s on 32 vCPUs (Intel Xeon).", "PBEsol search for the perfect crystal's volume, in the DFT code (2 atoms): 5 s on 8 vCPUs (AMD EPYC).", "PBEsol single points on r²SCAN's structures, in the DFT code (40 atoms): 784 s on 16 vCPUs (Intel Xeon).", "LDA search for the perfect crystal's volume, in the DFT code (2 atoms): 4 s on 8 vCPUs (AMD EPYC).", "LDA single points on r²SCAN's structures, in the DFT code (40 atoms): 575 s on 16 vCPUs (Intel Xeon)."]}